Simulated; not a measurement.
{"formula": "Na3ReO5", "space_group": "P3_121", "property": "band gap", "method": {"name": "HSE06, without phonons or spin–orbit coupling, but for the values that name the coupling", "program": "dft"}, "notes": ["The change that spin–orbit coupling makes to the gap is from HSE06 made self-consistent with it.", "The remaining notes are on the crystal's structure and ground state.", "A measured crystal that otherwise matches it is reported with a distortion to a lower symmetry, which the calculated one lacks."], "structure": {"cell": {"a": 5.492, "c": 13.563}, "sites": [["Na", "3a", 0.2772, 0, "1/3"], ["Na", "6c", 0.0755, 0.3771, 0.9175], ["Re", "3b", 0.3773, 0, "5/6"], ["O", "3b", 0.7003, 0, "5/6"], ["O", "6c", 0.1605, 0.8372, 0.9405], ["O", "6c", 0.1675, 0.6609, 0.7705]], "relaxed_in": "r²SCAN", "starting_structure": "a measured one from the Crystallography Open Database"}, "values": {"band_gap_eV": 4.01, "gap_type": "indirect, but nearly direct", "valence_top_at": "A", "conduction_bottom_at": "M", "least_direct_gap_eV": 4.03, "least_direct_gap_at": "L", "band_gap_with_spin_orbit_eV": 3.97, "least_direct_gap_with_spin_orbit_eV": 3.99}, "ground_state": {"method": "r²SCAN", "program": "dft", "energy_above_hull_meV_per_atom": 0, "band_gap_eV": 2.92, "band_gap_with_spin_orbit_eV": 2.87, "magnetic_order": "none"}, "notes_on_the_results": {"notes": ["The remaining notes are on the crystal's structure and ground state.", "The crystal's relaxation began in space group P3_1 with 27 atoms in the primitive cell, and ended within 0.03 Å of the higher symmetry of space group P3_121."], "on_the_method": {"known_error": "In our tests on 35 oxides of early transition metals to which it gave over 4 eV, HSE06's gap was always wider than the measured one, mostly an edge of absorption, by 1.0 eV on average."}}, "run_times": {"this_property": ["HSE06 single point with band energies, 2 runs (27 atoms): 49 s (9 k-points, bands at 4 k-points) and 96 s (36 k-points, bands at 3 k-points) on 16 vCPUs (AMD EPYC).", "HSE06+SOC single point with band energies (27 atoms, 9 k-points, bands at 4 k-points): 3.0 min on 32 vCPUs (AMD EPYC).", "Together these used 2.3 vCPU-hours."]}}